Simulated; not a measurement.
{"formula": "CsAlP2SeS6", "space_group": "C2", "property": "relaxed structure and formation energy", "method": {"name": "r²SCAN+rVV10", "program": "dft"}, "notes": ["A learned potential took the relaxation's first steps, and DFT finished it. No distortion of lower symmetry was looked for, except any that an order of spins or orbitals brings, so the crystal may be unstable against one.", "The hull is built from a list of measured and predicted phases of these elements, in the same method. Most of those were relaxed by a learned potential and then loosely by DFT, which in a few left the potential's cell as it was.", "A label such as S1 counts that element's sites, in the structure's order.", "Our list of phases has no other structure of this formula, so none was compared.", "The gap in r²SCAN+rVV10 is typically 20 to 30% too narrow, by our tests."], "structure": {"cell": {"a": 8.739, "b": 9.493, "c": 6.872, "beta": 96.87}, "sites": [["Cs", "2a", 0, 0, 0], ["Al", "2b", 0, 0.6027, 0.5], ["P", "4c", 0.2052, 0.2526, 0.5755], ["Se", "2b", 0, 0.1043, 0.5], ["S", "4c", 0.1402, 0.4276, 0.7115], ["S", "4c", 0.1554, 0.6315, 0.2344], ["S", "4c", 0.1803, 0.7755, 0.6613]], "relaxed_in": "r²SCAN+rVV10", "before_relaxation": {"source": "a calculated one from the Open Quantum Materials Database", "space_group": "C2", "cell": {"a": 8.807, "b": 9.63, "c": 7.082, "beta": 96.42}, "sites": [["Cs", "2a", 0, 0, 0], ["Al", "2b", 0, 0.5897, 0.5], ["P", "4c", 0.2073, 0.2418, 0.5712], ["Se", "2b", 0, 0.0963, 0.5], ["S", "4c", 0.1451, 0.4174, 0.7028], ["S", "4c", 0.158, 0.6195, 0.2429], ["S", "4c", 0.1751, 0.7619, 0.6585]]}}, "values": {"formation_energy_eV_per_atom": -0.755, "energy_above_hull_meV_per_atom": 0, "cohesive_energy_eV_per_atom": 3.73, "band_gap_eV": 2.81, "gap_is_direct": false, "least_direct_gap_eV": 2.87, "density_g_per_cm3": 2.89, "volume_Å3_per_atom": 25.73, "magnetic_order": "none", "dimensions_of_bonding": 3, "is_polar": true, "nearest_neighbours_Å": {"P–S": 2.02, "P–Se": 2.29, "Al–S": 2.42, "Cs–Se": 3.58}, "neighbours": {"Cs": "2 Se at 3.58 Å and 10 S at 3.58 to 4.30 Å [2 more S at 4.74 Å]", "Al": "6 S (2 at 2.42, 2 at 2.44 and 2 at 2.45 Å) [AlS₆ octahedron, angles 83 to 104°]", "P": "3 S (2 at 2.02 and 1 at 2.03 Å) and 1 Se at 2.29 Å", "Se": "2 P at 2.29 Å (104° apart) and 2 Cs at 3.58 Å", "S1": "1 P at 2.02 Å, 1 Al at 2.44 Å (P–S–Al 116°) and 1 Cs at 3.58 Å", "S2": "1 P at 2.03 Å, 1 Al at 2.42 Å (P–S–Al 86°) and 2 Cs at 3.79 and 4.02 Å", "S3": "1 P at 2.02 Å, 1 Al at 2.45 Å (P–S–Al 85°) and 2 Cs at 3.65 and 4.30 Å"}, "shortest_distances_of_other_pairs_Å": {"Cs–P": 4.33}, "lowest_mixture_of_other_formulas": [{"formula": "CsAlP2S7", "space_group": "C2", "share_of_atoms": 0.818, "formation_energy_eV_per_atom": -0.786, "structure_is_from": "OQMD"}, {"formula": "CsPSe6", "space_group": "P2/c", "share_of_atoms": 0.073, "formation_energy_eV_per_atom": -0.436, "structure_is_from": "the Materials Project"}, {"formula": "Al2S3", "space_group": "I4_1/amd", "share_of_atoms": 0.041, "formation_energy_eV_per_atom": -1.26, "structure_is_from": "the Materials Project"}, {"formula": "Cs3P4Se9", "space_group": "P2_1/c", "share_of_atoms": 0.04, "formation_energy_eV_per_atom": -0.643, "structure_is_by_analogy": true}, {"formula": "PSe", "space_group": "P2_1/c", "share_of_atoms": 0.028, "formation_energy_eV_per_atom": -0.082, "structure_is_from": "the Materials Project"}], "energy_above_that_mixture_meV_per_atom": 0}, "notes_on_the_results": {"notes": ["Through its 6 S, Al shares edges with 2 P, and corners with 2 P. Through its 1 Se and 3 S, P shares an edge with 1 Al, and corners with 1 Al and 1 P (P–Se–P 104°). That count leaves out Cs.", "The formation energy is relative to bcc Cs, fcc Al, black P (measured enthalpies usually start from red P or else from white P, which lies higher), trigonal Se and orthorhombic S₈.", "No moments survive from a start with parallel spins.", "The band gap is indirect, from a point near k = (0, 0.4, 0) to a point near k = (0.23, 0.57, −0.25). At their nearest, the two edges' k-points lie 0.29 Å⁻¹ apart. The least direct gap lies at Γ. Here k is in the reciprocal axes of the conventional cell."], "on_the_method": {"known_error": "On compounds with a large volume per atom in our tests, it missed measured formation enthalpies by 0.06 eV per atom and volumes by 1.7% on average. Its competing phases and elements may have used any of our builds. Put on one zero, their energies agreed within 0.13 meV per atom in nine of ten, but about one magnetic run in fifty ended in another state."}}, "run_times": {"relaxation_and_ground_state": ["The learned potential PET-MAD, first guess at the structure, which DFT may not use (11 atoms): 18 s on 4 vCPUs (AMD EPYC).", "r²SCAN+rVV10 single point (11 atoms, 32 k-points, spin-polarised): 33 s on 4 vCPUs (Intel Xeon).", "r²SCAN+rVV10 single point (11 atoms, 150 k-points): 11 s on 16 vCPUs (Intel Xeon).", "r²SCAN+rVV10 relaxation (11 atoms, 32 k-points, 8 steps): 9 s on 16 vCPUs (AMD EPYC).", "r²SCAN+rVV10 single point with band energies (11 atoms, 36 k-points, bands at 85 k-points): 22 s on 16 vCPUs (Intel Xeon).", "r²SCAN+rVV10 single point with band energies, 2 runs (11 atoms, 36 k-points): 21 s (bands at 29 k-points) and 36 s (bands at 15 k-points) on 4 vCPUs (Intel Xeon).", "Together these used 18 vCPU-minutes."]}}